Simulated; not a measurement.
{"formula": "SrMoF7", "space_group": "P2_1", "property": "dielectric response", "method": {"name": "r²SCAN+U (U = 2.7 eV on Mo) finite displacements for the vibrations and the Born charges, by forces and Berry phases, and HSE06 perturbation theory for the electronic permittivity, at 0 K, in its magnetic order", "program": "dft", "known_error": "In our tests of this method on magnetic insulators in which HSE06 gave a value, most of them with a U, the electronic permittivity was typically 5% from the measured one (12 crystals, whose mean errors reached 10%), and the static one typically 7% (15, many measured at room temperature, whose mean errors reached 21%), but no tested crystal had a moment on a 4d or 5d metal."}, "notes": ["Perturbation theory here doesn't take r²SCAN with spin, so the electronic permittivity is HSE06's, on the same structure.", "The indices and the reflectance, at normal incidence, hold well below the gap and above the vibrations, and the polarisability is by Clausius and Mossotti's relation. A single permittivity is a mean over directions, and the single index and the reflectance follow from the mean electronic permittivity. The principal indices are listed lowest first, and the birefringence is their spread.", "Tensors have x along a and y in the plane of a and b, and a Born tensor is that of the atom at its site's listed position, with a row for each direction of the field. An element's sites are numbered in the structure's order.", "The listed frequencies are harmonic, at Γ and transverse, with each degenerate set given once. Stability away from Γ wasn't calculated.", "The static permittivity is for a cell that keeps its shape, so it leaves out any part from a piezoelectric strain.", "The remaining notes are on the crystal's structure and ground state.", "The gap in r²SCAN+U may be too narrow, but a U on Mo or W can also open a gap in a crystal that is really a metal.", "r²SCAN+U can choose the wrong magnetic order, or give one to a crystal that really has none.", "A U can give moments to a compound with one d electron that really has none, as it does the metal SrVO₃, and VO₂, whose ions really pair.", "With a U, an order of the d orbitals can distort a crystal far more than it really does."], "caution": "The crystal's structure or ground state is in some doubt; see the notes after the results.", "values": {"static_permittivity": 9.22, "electronic_permittivity": 2.5, "ionic_permittivity": 6.72, "refractive_index": 1.58, "principal_refractive_indices": [1.566, 1.575, 1.604], "birefringence": 0.038, "reflectance_below_the_gap": 0.051, "electronic_polarisability_Å3_per_formula_unit": 9.26, "static_permittivity_tensor": [[10.2, 0, -0.76], [0, 8.97, 0], [-0.76, 0, 8.46]], "electronic_permittivity_tensor": [[2.49, 0, 0.03], [0, 2.45, 0], [0.03, 0, 2.56]], "born_charges_e": [{"site": "Sr", "mean": 2.83, "tensor": [[2.77, -0.03, -0.06], [0, 2.81, -0.03], [0.17, -0.02, 2.9]]}, {"site": "Mo", "mean": 4.8, "tensor": [[4.86, -0.05, 0.22], [-0.06, 4.55, -0.03], [0.02, -0.07, 4.98]]}, {"site": "F1", "mean": -1.03, "tensor": [[-1.39, -0.01, 0.63], [-0.02, -0.5, 0.08], [0.77, 0.04, -1.21]]}, {"site": "F2", "mean": -1.14, "tensor": [[-1.14, -0.52, -0.39], [-0.53, -1.27, -0.34], [-0.39, -0.27, -1.01]]}, {"site": "F3", "mean": -1.18, "tensor": [[-1.24, 0.63, -0.37], [0.58, -1.33, 0.33], [-0.32, 0.29, -0.96]]}, {"site": "F4", "mean": -1.08, "tensor": [[-1.08, -0.76, 0.1], [-0.78, -1.58, 0.04], [-0.03, -0.11, -0.58]]}, {"site": "F5", "mean": -1.05, "tensor": [[-1.07, 0.78, 0.06], [0.72, -1.52, -0.08], [-0.03, 0.02, -0.55]]}, {"site": "F6", "mean": -1.07, "tensor": [[-0.81, 0.04, -0.6], [0.06, -0.57, 0.07], [-0.66, 0.08, -1.83]]}, {"site": "F7", "mean": -1.08, "tensor": [[-0.9, -0.05, 0.43], [-0.03, -0.59, 0.03], [0.46, 0, -1.75]]}], "infrared_active_frequencies_cm-1": [38, 64, 78, 83, 84, 90, 96, 98, 106, 107, 115, 116, 119, 139, 146, 147, 159, 169, 176, 230, 234, 253, 256, 286, 287, 297, 310, 315, 329, 335, 341, 345, 349, 359, 362, 375, 386, 416, 419, 434, 460, 464, 485, 519, 535, 565, 587, 589, 608, 635, 641], "permittivity_that_each_adds": [0.05, 0.46, 0.0, 0.05, 0.0, 0.17, 0.05, 1.05, 0.03, 0.86, 0.34, 0.41, 0.48, 0.0, 0.02, 0.5, 0.09, 0.68, 0.03, 0.09, 0.05, 0.05, 0.02, 0.02, 0.0, 0.04, 0.01, 0.0, 0.04, 0.0, 0.02, 0.05, 0.0, 0.02, 0.01, 0.0, 0.0, 0.01, 0.05, 0.0, 0.03, 0.03, 0.05, 0.36, 0.01, 0.06, 0.16, 0.18, 0.03, 0.01, 0.0], "other_optical_frequencies_cm-1": [], "highest_polar_longitudinal_frequency_cm-1": 682}, "structure": {"cell": {"a": 4.887, "b": 7.178, "c": 6.654, "beta": 95}, "sites": [["Sr", "2a", 0.0334, 0, 0.3129], ["Mo", "2a", 0.4624, 0.9955, 0.7795], ["F", "2a", 0.1708, 0.9812, 0.9515], ["F", "2a", 0.1949, 0.8224, 0.6368], ["F", "2a", 0.2004, 0.1807, 0.6486], ["F", "2a", 0.302, 0.2836, 0.198], ["F", "2a", 0.309, 0.7107, 0.2279], ["F", "2a", 0.364, 0.5101, 0.9441], ["F", "2a", 0.4324, 0.4987, 0.4982]], "relaxed_in": "r²SCAN+U (U = 2.7 eV on Mo)", "starting_structure": "a guess, made by putting other elements into another crystal's structure, and relaxing or resizing it with learned potentials"}, "ground_state": {"method": "r²SCAN+U", "program": "dft", "energy_above_hull_meV_per_atom": 0, "magnetic_order": "ferromagnetic", "kind_of_order_is_decided_in_this_method": false}, "notes_on_the_results": {"notes": ["Of the 6.72 that the ions add to the mean permittivity, 1.05 comes from the vibration at 98 cm⁻¹ (kinetic energy 63% F and 34% Sr), 0.86 from that at 107 cm⁻¹ (50% F and 42% Sr) and 0.68 from that at 169 cm⁻¹ (48% Sr and 47% F). The lowest vibration that adds 0.1 or more is at 64 cm⁻¹ (88% F), and adds 0.46. The polar vibrations' mean frequency, weighted by what each adds and taken over inverse squares, is 117 cm⁻¹. That leaves out those under 64 cm⁻¹, which together add only 0.05.", "The lowest optical vibration's kinetic energy is 93% F, and the highest one's 100% F.", "For comparison, the crystal was relaxed again and calculated wholly in PBEsol, with a U of 4.38 eV on Mo. Its volume there is 0.1% larger. Its gap on the k-mesh is then 1.80 eV. That gives a mean electronic permittivity of 2.70 and a static one of 11.0, with the lowest vibration at 47 cm⁻¹. That relaxation, and any run in PBEsol with phonons or Berry phases, count in this record's times, but not in its values.", "The remaining notes are on the crystal's structure and ground state.", "The crystal's relaxation began in space group P2_1/m with 18 atoms in the primitive cell, and didn't keep that symmetry.", "The magnetic order is undecided, since the lowest states are too close to rank with confidence."]}, "run_times": {"this_property": ["r²SCAN+U finite-difference Γ-point phonons with their ground state (18 atoms, 72 k-points, spin-polarised): 11 min on 16 vCPUs (AMD EPYC).", "r²SCAN+U single point with Berry-phase polarisation, 55 runs (18 atoms, 120 k-points, spin-polarised): 24 to 42 s each on 16 vCPUs, summing to 28 min.", "HSE06 single point (18 atoms, 24 k-points, spin-polarised): 2.7 min on 16 vCPUs (AMD EPYC).", "HSE06 DFPT permittivity and Born charges with their ground state (18 atoms, 24 k-points, further k-points of its own for the field's response, spin-polarised): 5.5 min on 32 vCPUs (AMD EPYC).", "PBEsol+U single point, 4 runs (18 atoms, spin-polarised): from 7 s (24 k-points, light settings) to 17 s (40 k-points) on 4 vCPUs (AMD EPYC), summing to 47 s.", "PBEsol+U single point (18 atoms, 168 k-points, spin-polarised): 20 s on 16 vCPUs (AMD EPYC).", "PBEsol+U search for the lowest filling of the orbitals, 2 runs (18 atoms, 12 k-points, spin-polarised, light settings): 6 s to 2.9 min each on 4 vCPUs (AMD EPYC).", "PBEsol+U relaxation (18 atoms, 40 k-points, spin-polarised, 11 steps): 36 s on 16 vCPUs (AMD EPYC).", "PBEsol+U single point with band energies, 2 runs (18 atoms, 168 k-points, spin-polarised): 21 s (bands at 27 k-points) and 31 s (bands at 109 k-points) on 16 vCPUs (AMD EPYC).", "PBEsol+U DFPT Γ-point phonons, permittivity and Born charges with their ground state (18 atoms, 72 k-points, further k-points of its own for the field's response, spin-polarised): 2.8 min on 16 vCPUs (AMD EPYC).", "Together these used 16 vCPU-hours."]}}